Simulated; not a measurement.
{"formula": "VRhPtZn", "space_group": "P4mm", "property": "Bader charges", "method": {"name": "r²SCAN, with Bader's analysis of the density", "program": "our DFT code", "known_error": "In our tests on over 100 crystals, our DFT code's and VASP's mean charges of an element differed by 0.01 e in the median, and by about 0.3 e at most, in perchlorates, where our DFT code's match a calculation with all the electrons."}, "notes": ["A Bader charge is not an oxidation state: in a salt it's usually smaller, and in an alloy it also counts how the atoms share the space.", "Our own script averages the atoms' charges, and gives any maximum of the density on a bond between two like atoms of a non-metal or metalloid to those atoms.", "Electrons between the atoms, as in an electride, count as an atom's unless the density has a maximum there.", "The values leave out spin–orbit coupling.", "The remaining notes are on the crystal's structure and ground state.", "r²SCAN can give a metal moments that are too large, or that the real one lacks, and can choose the wrong order."], "values": {"mean_charges_e": {"V": 1.24, "Rh": -0.81, "Pt": -0.9, "Zn": 0.47}, "mean_basin_volumes_Å3": {"V": 9.3, "Rh": 16.7, "Pt": 18.6, "Zn": 10.8}}, "structure": {"cell": {"a": 2.807, "c": 7.033}, "sites": [["V", "1a", 0, 0, 0], ["Rh", "1b", 0.5, 0.5, 0.2319], ["Pt", "1b", 0.5, 0.5, 0.7392], ["Zn", "1a", 0, 0, 0.4806]], "relaxed_in": "r²SCAN", "starting_structure": "a calculated one from the Alexandria database"}, "ground_state": {"method": "r²SCAN", "program": "our DFT code", "energy_above_hull_meV_per_atom": 34, "magnetic_order": "antiferromagnetic"}, "run_times": {"this_property": ["Our DFT code, r²SCAN single point with Bader charges (8 atoms, 2,304 k-points, spin-polarised): 87 s on 16 vCPUs (AMD EPYC)."]}}